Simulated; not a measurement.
{"formula": "Mg2MnB6", "space_group": "Pbam", "property": "altermagnetism and spin splitting", "method": {"name": "r²SCAN", "program": "dft", "known_error": "Its classing of a given order agreed with a second analysis for all 137 antiferromagnets in our tests, so it is as sure as the calculated order and structure."}, "notes": ["The remaining notes are on the crystal's structure and ground state.", "r²SCAN can give a metal moments that are too large, or that the real one lacks, and can choose the wrong order."], "values": {"is_altermagnet": false, "largest_spin_moment_within_a_sphere_μB": 2.18, "best_other_order_less_best_altermagnet_meV_per_magnetic_atom": -56}, "structure": {"cell": {"a": 8.849, "b": 11.067, "c": 3.292}, "sites": [["Mg", "4g", 0.0559, 0.1288, 0], ["Mg", "4g", 0.1754, 0.4142, 0], ["Mn", "4g", 0.1421, 0.681, 0], ["B", "4h", 0.0186, 0.2886, 0.5], ["B", "4h", 0.0551, 0.5652, 0.5], ["B", "4h", 0.095, 0.9741, 0.5], ["B", "4h", 0.1306, 0.8186, 0.5], ["B", "4h", 0.2046, 0.2383, 0.5], ["B", "4h", 0.2455, 0.0795, 0.5]], "relaxed_in": "r²SCAN", "starting_structure": "a calculated one from the Open Quantum Materials Database"}, "ground_state": {"method": "r²SCAN", "program": "dft", "energy_above_hull_meV_per_atom": 0, "magnetic_order": "antiferromagnetic"}, "notes_on_the_results": {"notes": ["In the calculated order, spins are parallel out to 3.29 Å, and opposed in all of the Mn–Mn pairs at 4.68 Å and in all at 4.73 Å. The real crystal's pattern can be another.", "It isn't an altermagnet, since an inversion takes one spin's atoms to the other's, which makes the two spins' bands the same at every k-point. Of the orders that were searched, the best altermagnet lies 56 meV per Mn higher. That compares the best order of each sort on the structure and k-points of the search's rougher runs, and so leaves out what each gains by relaxing."]}}